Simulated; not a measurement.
{"material": "amorphous SiO₂/largely crystalline HfO₂ with an oxide layer of 75% Zr and 25% Ce", "family": "dipole layers between amorphous silica and largely crystalline hafnia", "design": {"dopant": "Ce", "codopant": "Zr", "share": 75}, "added_cations_1e14_per_cm2": {"Ce": 1.81, "Zr": 5.44}, "method": "Learned potentials made this structure. NEP89 quenched the two films, and PET-MAD relaxed them, and then, with every mass set to 25 u, melted the middle of the stack at 5000 K, held it at 3200 K for 4.5 ps, cooled it to 1400 K in 9 ps and then to 100 K, and relaxed it. r²SCAN at 500 eV (PAW, Γ point, dipole correction) then relaxed it for up to 12 steps, towards 0.12 eV/Å. Atoms tagged 0 stayed where the potentials put them, and those tagged 2 moved as one body. The undoped stacks' and crystalline oxides' values were calculated beforehand in the DFT code, with the same PAW files. A threshold shift is the vacuum step of a blank, which is the same stack with a layer of HfO₂, less this stack's.", "check_against_measurements": "This method missed its check: for six elements, differences between mean shifts were 0.32 V off, where 0.25 was allowed and predicting no change gives 0.44. That supports a large change's direction, and not its size. The other quantities are unchecked. No measured shift was compared for Ce. No measured shift was compared for Zr.", "limits": "There is no silicon channel, gate metal or fixed charge, and the layer was put at the interface by hand. The potentials have no explicit long-range electrostatics. PET-MAD's energies favour large dipoles more than r²SCAN's do, so it probably exaggerates differences between layers. The slab's free faces can set its gap. The melt's height is fixed by an assumed volume for each oxide, which the added thickness mostly repeats.", "note": "This is one small glass. Its step scatters from glass to glass by 0.6 to 1.2 V, depending on the layer, so only the mean of many is a prediction. A state's shares are as the DFT code divides it among the atoms, and another division would give other shares.", "zero_of_the_shifts": "The blank only adds HfO₂ to HfO₂, which should shift nothing, yet its vacuum step lies 0.26 ± 0.05 V from that of the stack with no layer, for an unknown cause. So the zero of these shifts is unsure by about that much, and those from the blank were mostly more negative than the measured ones.", "threshold_shift_of_all_cells_V": {"mean": -0.289, "standard_error": 0.06, "cells": 124, "mean_from_the_stack_with_no_layer": -0.02}, "r2SCAN": {"vacuum_step_hafnia_less_silica_eV": -1.642, "slab_gap_eV": 1.391, "highest_filled_state_shares": {"O": 0.95, "Si": 0.0, "Hf": 0.05, "Zr": 0.0, "Ce": 0.0}, "lowest_empty_state_shares": {"O": 0.03, "Si": 0.0, "Hf": 0.0, "Zr": 0.0, "Ce": 0.97}, "threshold_shift_V": -0.215, "largest_force_left_eV_per_angstrom": 0.08, "dopants": {"Ce": {"effective_coordination_number": 4.65, "oxygen_bond_angstrom": 2.206, "share_of_its_oxygens_on_Si": 0.3, "share_of_its_oxygens_on_Hf": 0.7}, "Zr": {"effective_coordination_number": 4.97, "oxygen_bond_angstrom": 2.053, "share_of_its_oxygens_on_Si": 0.29, "share_of_its_oxygens_on_Hf": 0.75}}, "Si_O_Si_bridges": 42, "oxygens_on_one_Si": 12, "O_O_bonds": 0}, "structure_from_the_learned_potentials": {"cell_angstrom": [10.5, 10.5, 30.0], "elements": "O O Si O Si O O O O O Si Si O O O O O O O Si O O Si O O O O O Si O O O O Si O Si O Si O O Si O O O Si O O O Si O Si Si Si Si Si O O O O O O O O O Si Si Si Si O Si O Si Hf O O O Hf Hf O O O O O O Hf Hf O O O O O O O O O O O O O O O Hf Hf O O Hf Hf O O Hf Hf O O O Hf O O Hf Hf Hf O Hf O O O O O Hf O O Hf Hf O Hf O O O O Hf Hf O O Hf Hf O Zr O Zr O O O Ce O O O O O O Zr O Ce O O Zr O O Zr Zr", "tags": "000100110111100000111011001101010000010101100100101111111100111110000000112212212121222121111221222222112111122221221122112121122211211112121112111111111111111111111111", "positions_angstrom": [[3.497, 2.172, 6.562], [4.709, 10.22, 8.889], [0.591, 2.062, 8.924], [7.297, 2.449, 9.631], [2.102, 1.363, 6.572], [1.678, 7.81, 5.464], [10.368, 3.995, 12.164], [4.303, 4.943, 12.95], [9.574, 1.588, 8.58], [8.706, 0.358, 10.688], [7.013, 3.984, 9.958], [9.306, 5.113, 11.65], [5.904, 4.231, 11.112], [1.025, 2.388, 5.907], [9.637, 4.157, 6.655], [4.038, 8.484, 6.116], [7.383, 0.137, 8.531], [5.687, 0.768, 6.722], [4.88, 6.88, 11.124], [4.681, 5.243, 11.424], [9.927, 6.371, 10.84], [10.448, 8.305, 9.197], [4.615, 1.034, 9.907], [8.438, 4.453, 10.474], [1.365, 6.654, 7.845], [8.922, 6.267, 8.276], [8.115, 8.183, 10.227], [2.348, 7.693, 10.105], [2.509, 8.99, 6.222], [9.65, 8.982, 12.169], [2.26, 10.498, 5.697], [1.472, 10.232, 11.647], [4.19, 7.248, 8.493], [8.236, 1.189, 9.399], [9.948, 6.637, 5.929], [6.011, 10.142, 7.863], [7.526, 5.428, 6.235], [3.707, 6.819, 9.958], [5.747, 3.474, 6.637], [5.533, 0.522, 13.964], [4.978, 2.168, 7.177], [8.356, 5.363, 12.943], [1.466, 4.382, 14.144], [4.911, 2.234, 8.82], [9.001, 5.64, 6.784], [8.326, 7.386, 17.393], [5.216, 6.1, 6.597], [1.629, 1.094, 8.121], [0.652, 3.241, 13.369], [0.963, 3.523, 8.284], [2.853, 0.255, 17.002], [9.295, 7.222, 9.585], [6.398, 0.681, 12.594], [1.833, 1.287, 11.435], [0.611, 9.361, 12.694], [3.491, 5.196, 10.263], [4.116, 1.247, 16.772], [0.745, 2.004, 10.497], [6.573, 4.87, 8.69], [2.074, 9.091, 7.775], [7.348, 1.994, 12.891], [5.616, 0.933, 11.175], [10.037, 2.53, 14.36], [1.73, 2.144, 12.808], [8.357, 9.399, 11.318], [6.244, 4.941, 7.083], [4.938, 7.596, 7.125], [1.471, 7.997, 8.77], [6.199, 8.6, 7.397], [1.042, 6.544, 6.246], [1.518, 5.007, 5.962], [0.704, 3.779, 6.682], [8.078, 9.374, 17.528], [5.042, 2.593, 20.38], [6.443, 6.472, 22.72], [9.943, 3.949, 22.531], [6.389, 4.275, 20.202], [8.193, 5.356, 23.013], [8.189, 9.236, 24.466], [8.32, 7.637, 20.922], [6.443, 3.947, 22.529], [6.708, 9.246, 19.125], [2.943, 6.471, 22.722], [9.59, 1.721, 17.428], [4.692, 5.357, 23.012], [1.191, 0.109, 22.998], [8.196, 6.797, 24.533], [6.403, 6.315, 19.366], [9.942, 1.228, 22.712], [5.841, 9.269, 16.567], [1.526, 1.229, 16.845], [6.23, 4.079, 18.114], [4.512, 5.115, 20.907], [4.69, 9.237, 24.47], [4.693, 6.796, 24.536], [8.158, 5.001, 20.979], [6.44, 9.2, 22.517], [4.691, 3.983, 24.482], [9.943, 6.474, 22.711], [4.691, 1.541, 24.527], [9.943, 9.203, 22.515], [6.444, 7.946, 24.103], [4.335, 7.889, 16.534], [4.755, 10.479, 20.851], [2.943, 9.197, 22.516], [5.964, 0.685, 15.904], [10.045, 5.667, 17.213], [2.325, 2.112, 19.202], [8.008, 0.123, 20.97], [1.192, 5.357, 23.011], [9.943, 7.944, 24.098], [1.193, 3.983, 24.483], [1.192, 1.54, 24.529], [0.907, 4.196, 17.188], [2.943, 7.946, 24.103], [2.942, 1.224, 22.711], [6.876, 0.935, 17.947], [6.504, 0.844, 20.008], [9.943, 2.69, 24.111], [6.442, 2.69, 24.109], [7.522, 2.6, 19.781], [0.479, 1.063, 18.995], [8.191, 3.983, 24.485], [3.702, 4.026, 15.933], [2.941, 3.947, 22.527], [4.35, 7.802, 20.57], [2.712, 10.079, 18.462], [4.691, 0.108, 22.997], [1.188, 6.796, 24.533], [6.442, 1.224, 22.715], [7.854, 2.804, 17.72], [6.93, 5.852, 17.41], [8.192, 1.541, 24.531], [3.066, 6.354, 19.858], [1.176, 10.443, 20.737], [10.442, 6.307, 19.082], [1.488, 5.009, 20.841], [1.191, 9.236, 24.469], [3.228, 3.33, 20.522], [8.192, 0.11, 22.997], [6.979, 2.494, 15.804], [3.455, 7.201, 18.107], [6.408, 7.991, 20.577], [2.942, 2.69, 24.107], [1.324, 8.036, 13.247], [3.03, 9.464, 20.356], [10.386, 9.425, 16.446], [1.239, 8.369, 15.232], [1.774, 7.827, 20.355], [3.084, 7.13, 15.14], [8.865, 4.439, 18.499], [10.096, 8.348, 20.34], [0.499, 10.219, 14.094], [2.92, 9.495, 15.983], [7.142, 9.734, 12.336], [3.223, 4.485, 18.849], [10.346, 2.555, 19.991], [5.583, 6.413, 16.147], [9.99, 0.698, 15.647], [0.427, 6.732, 15.84], [7.866, 3.646, 14.138], [8.075, 10.494, 15.774], [3.216, 1.318, 10.636], [2.575, 3.259, 17.358], [8.296, 4.816, 16.159], [9.599, 9.904, 18.843], [9.978, 4.488, 20.245], [3.168, 5.23, 14.539]]}, "structure_after_r2SCAN": {"cell_angstrom": [10.5, 10.5, 30.0], "elements": "O O Si O Si O O O O O Si Si O O O O O O O Si O O Si O O O O O Si O O O O Si O Si O Si O O Si O O O Si O O O Si O Si Si Si Si Si O O O O O O O O O Si Si Si Si O Si O Si Hf O O O Hf Hf O O O O O O Hf Hf O O O O O O O O O O O O O O O Hf Hf O O Hf Hf O O Hf Hf O O O Hf O O Hf Hf Hf O Hf O O O O O Hf O O Hf Hf O Hf O O O O Hf Hf O O Hf Hf O Zr O Zr O O O Ce O O O O O O Zr O Ce O O Zr O O Zr Zr", "tags": "000100110111100000111011001101010000010101100100101111111100111110000000112212212121222121111221222222112111122221221122112121122211211112121112111111111111111111111111", "positions_angstrom": [[3.497, 2.172, 6.562], [4.709, 10.22, 8.889], [0.591, 2.062, 8.924], [7.29, 2.441, 9.65], [2.102, 1.363, 6.572], [1.678, 7.81, 5.464], [10.456, 3.971, 12.135], [4.338, 4.97, 12.933], [9.574, 1.588, 8.58], [8.722, 0.336, 10.674], [7.044, 3.989, 9.954], [9.366, 5.065, 11.632], [5.957, 4.275, 11.115], [1.025, 2.388, 5.907], [9.637, 4.157, 6.655], [4.038, 8.484, 6.116], [7.383, 0.137, 8.531], [5.687, 0.768, 6.722], [4.901, 6.911, 11.11], [4.724, 5.276, 11.413], [9.942, 6.352, 10.836], [10.448, 8.305, 9.197], [4.633, 1.029, 9.908], [8.491, 4.408, 10.459], [1.365, 6.654, 7.845], [8.922, 6.267, 8.276], [8.119, 8.158, 10.224], [2.346, 7.684, 10.105], [2.509, 8.99, 6.222], [9.682, 8.934, 12.156], [2.26, 10.498, 5.697], [1.484, 10.164, 11.588], [4.19, 7.248, 8.493], [8.236, 1.189, 9.399], [9.948, 6.637, 5.929], [6.011, 10.142, 7.863], [7.526, 5.428, 6.235], [3.715, 6.827, 9.958], [5.747, 3.474, 6.637], [5.62, 0.47, 13.979], [4.978, 2.168, 7.177], [8.428, 5.273, 12.947], [1.532, 4.289, 14.143], [4.911, 2.234, 8.82], [9.001, 5.64, 6.784], [8.494, 7.22, 17.43], [5.216, 6.1, 6.597], [1.629, 1.094, 8.121], [0.707, 3.181, 13.339], [0.963, 3.523, 8.284], [3.01, 0.144, 16.983], [9.307, 7.208, 9.583], [6.439, 0.651, 12.584], [1.844, 1.222, 11.408], [0.669, 9.264, 12.649], [3.525, 5.202, 10.265], [4.345, 1.055, 16.83], [0.758, 1.969, 10.494], [6.573, 4.87, 8.69], [2.074, 9.091, 7.775], [7.399, 1.958, 12.87], [5.63, 0.916, 11.184], [10.084, 2.47, 14.325], [1.758, 2.059, 12.795], [8.392, 9.373, 11.304], [6.244, 4.941, 7.083], [4.938, 7.596, 7.125], [1.471, 7.997, 8.77], [6.199, 8.6, 7.397], [1.042, 6.544, 6.246], [1.518, 5.007, 5.962], [0.704, 3.779, 6.682], [8.265, 9.219, 17.535], [5.247, 2.37, 20.35], [6.661, 6.22, 22.699], [10.161, 3.697, 22.509], [6.603, 4.068, 20.207], [8.41, 5.105, 22.991], [8.406, 8.984, 24.445], [8.498, 7.398, 20.945], [6.66, 3.696, 22.507], [6.887, 9.022, 19.094], [3.16, 6.219, 22.7], [9.805, 1.508, 17.439], [4.91, 5.106, 22.991], [1.409, -0.143, 22.977], [8.413, 6.545, 24.511], [6.588, 6.109, 19.389], [10.159, 0.976, 22.691], [6.006, 9.097, 16.513], [1.75, 1.177, 16.736], [6.495, 3.901, 18.111], [4.722, 4.884, 20.896], [4.908, 8.985, 24.448], [4.91, 6.544, 24.514], [8.388, 4.757, 20.94], [6.657, 8.948, 22.495], [4.908, 3.731, 24.46], [10.16, 6.222, 22.689], [4.908, 1.289, 24.505], [10.16, 8.951, 22.493], [6.661, 7.694, 24.081], [4.476, 7.766, 16.526], [4.956, 10.225, 20.81], [3.16, 8.946, 22.494], [6.147, 0.516, 15.899], [10.196, 5.551, 17.212], [2.52, 2.001, 19.139], [8.196, -0.136, 20.941], [1.409, 5.105, 22.99], [10.16, 7.693, 24.076], [1.411, 3.731, 24.462], [1.409, 1.288, 24.508], [1.172, 4.186, 17.094], [3.16, 7.694, 24.082], [3.159, 0.972, 22.689], [7.091, 0.714, 17.946], [6.697, 0.64, 20.009], [10.16, 2.438, 24.089], [6.66, 2.438, 24.087], [7.731, 2.386, 19.783], [0.737, 0.813, 18.963], [8.408, 3.731, 24.463], [3.902, 3.826, 15.845], [3.158, 3.695, 22.506], [4.559, 7.566, 20.646], [2.695, 10.017, 18.459], [4.908, -0.144, 22.975], [1.405, 6.544, 24.511], [6.659, 0.972, 22.693], [8.074, 2.586, 17.749], [7.06, 5.714, 17.415], [8.409, 1.289, 24.509], [3.295, 6.156, 19.88], [1.404, 10.221, 20.734], [10.601, 6.128, 19.095], [1.72, 4.783, 20.806], [1.408, 8.984, 24.447], [3.442, 3.142, 20.481], [8.41, -0.141, 22.976], [7.231, 2.304, 15.813], [3.675, 7.222, 18.202], [6.601, 7.807, 20.581], [3.16, 2.438, 24.085], [1.401, 7.941, 13.19], [3.22, 9.216, 20.31], [10.635, 9.38, 16.45], [1.372, 8.261, 15.189], [1.967, 7.598, 20.374], [3.155, 6.983, 15.209], [9.194, 4.151, 18.448], [10.265, 8.111, 20.328], [0.59, 10.112, 14.053], [3.08, 9.373, 15.98], [7.175, 9.702, 12.321], [3.479, 4.348, 18.806], [10.598, 2.3, 19.988], [5.671, 6.233, 16.188], [10.13, 0.589, 15.612], [0.47, 6.679, 15.808], [7.962, 3.571, 14.17], [8.247, 10.309, 15.759], [3.231, 1.292, 10.628], [2.768, 3.144, 17.315], [8.431, 4.732, 16.146], [9.802, 9.676, 18.837], [10.214, 4.222, 20.232], [3.246, 5.097, 14.555]]}, "run_times": ["melt and quench of 2 cells with the learned potential PET-MAD, 64 runs (168 atoms): 2,177 to 7,781 s each on 4 vCPUs (AMD EPYC, Intel Xeon).", "r²SCAN relaxation, 128 runs (168 atoms): 385 to 3,536 s each on 16 vCPUs (AMD EPYC, Intel Xeon).", "HSE06 single point, 4 runs (168 atoms): 550 to 2,776 s each on 16 vCPUs (AMD EPYC, Intel Xeon)."]}